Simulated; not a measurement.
{"formula": "C4H6FN3Zn", "space_group": "I-42d", "property": "band gap", "method": {"name": "HSE06, without phonons or spin–orbit coupling, but for the values that name the coupling", "program": "dft"}, "values": {"band_gap_eV": 6.3, "gap_type": "direct", "valence_top_at": "Γ", "conduction_bottom_at": "Γ", "least_direct_gap_eV": 6.3, "band_gap_with_spin_orbit_eV": 6.3}, "structure": {"cell": {"a": 13.33, "c": 6.452}, "sites": [["Zn", "8d", 0.1924, 0.25, 0.125], ["C", "16e", 0.0103, 0.1543, 0.7933], ["C", "16e", 0.0215, 0.7113, 0.2704], ["N", "8d", 0.0411, 0.25, 0.125], ["N", "16e", 0.1165, 0.7259, 0.2186], ["H", "16e", 0.0265, 0.0764, 0.8344], ["H", "16e", 0.0493, 0.6559, 0.5722], ["H", "16e", 0.0789, 0.1849, 0.7275], ["F", "8d", 0.6849, 0.25, 0.125]], "relaxed_in": "r²SCAN+rVV10", "starting_structure": "a measured one from the Crystallography Open Database"}, "ground_state": {"method": "r²SCAN+rVV10", "program": "dft", "energy_above_hull_meV_per_atom": 109, "band_gap_eV": 5.17, "magnetic_order": "none"}, "notes_on_the_results": {"notes": ["Spin–orbit coupling doesn't change the gap in r²SCAN on this structure, and so is taken not to change HSE06's."], "on_the_method": {"known_error": "In our tests on 19 halides to which it gave over 6 eV, HSE06 was 2 eV narrower than the measured gap on average."}}, "run_times": {"this_property": ["HSE06 single point with band energies (60 atoms, 3×3×3 k-mesh, bands at 5 k-points): 1.7 min on 16 vCPUs (AMD EPYC).", "r²SCAN single point (60 atoms, 24 k-points): 28 s on 4 vCPUs (AMD EPYC).", "r²SCAN single point (60 atoms, 81 k-points): 19 s on 16 vCPUs (AMD EPYC).", "r²SCAN single point with band energies, 2 runs (60 atoms, 24 k-points): 23 s (bands at 19 k-points) and 27 s (bands at 35 k-points) on 16 vCPUs (AMD EPYC).", "r²SCAN+SOC single point with band energies (60 atoms, 24 k-points, with a search for the band edges over many further k-points): 98 s on 16 vCPUs (AMD EPYC).", "Together these used 73 vCPU-minutes.", "Of these, the runs added for a study of the band edges with spin–orbit coupling (methods run: r²SCAN, r²SCAN+SOC) used 46 vCPU-minutes.", "A calculation may also rest on runs that weren't added for it."]}}